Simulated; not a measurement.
{"title": "The resistivity that dilute W adds to Nb", "method": "Plane-wave PAW DFT in our DFT code, at 570 eV with a Fermi–Dirac smearing of 0.1 eV. In a small cell of 64 sites, r²SCAN relaxed each defect from one or more shaken starts with no symmetry, and the lowest end was searched for lower electronic and magnetic states in each functional but LAK, which is run without spin, and only where r²SCAN finds no moment. A moment that gains under 0.01 eV is dropped. That form, and up to two within 0.2 eV of it, were then relaxed with their symmetry held in a large cell of 216 sites at the crystal's own lattice, which chose between them. The resistivity is that of a lone defect in the infinite metal, to all orders in the large cell's self-consistent potential (on 4×4×4 k-points), and is averaged over its equivalent sites and orientations. One at.% is one defect for each 100 of the crystal's atoms. PBEsol, RPBE and LAK take the same structure, scaled to their own volume of the crystal. It's the cold, dilute limit, with no phonons, clusters or Kondo effect, and with no spin–orbit coupling unless that is named.", "our tests": "In our r²SCAN tests on about ten symmetric defects in six good metals, a denser mesh or a smearing of 0.04 eV changed the resistivity by at most 2%, and a cell of half the size by at most 4% (or 5% for one very weak scatterer). On 28 impurities' places, about twice as many fresh starts of the same kinds found nothing lower by more than about 0.01 eV, but other kinds of start often did. The functionals' spread is no bound on the error. Where H, B, C, N, O, F, P, S, Cl or Ar stands for a host atom, it was also searched from farther off that site. That found a lower form or pair at about one site in five, as their records say. Other guests had that search only in a few roomy hosts. About 600 of the searched sites also had a wider search in VASP, which led to a still lower form or pair at about 4% of them, so some of the rest probably have one too.", "lab check": "This method passed its lab check on elemental metals. The main method differed from the measured residual resistivities of 67 solutes and vacancies, in 12 elemental metals, by 30% on average, where our limit for passing is 35%. The 6 vacancies were off by a factor of 1.6 on average (5 too high), and the 12 solutes in cobalt by a factor of 1.6 on average (11 too low). The worst was a magnetic solute, too low by a factor of 4.9 in r²SCAN, but within a quarter in three other functionals. The main method differed from 6 less certain values, among them Ru's only two, by a factor of 2.3 on average. We found no measurement for Rh, Ir or a compound.", "host": {"formula": "Nb", "structure": "bcc", "space group": "Im-3m (229)", "a, b and c in r²SCAN, Å": [3.304, 3.304, 3.304]}, "defects": [{"defect": "W on the Nb site", "the added resistivity in the dilute limit, in µΩ·cm per at.%, as a mean over directions": {"r²SCAN": 0.425, "PBEsol": 0.39, "RPBE": 0.411, "LAK": 0.496}, "the methods' range, as % of their mean": 25, "that resistivity from the small cell, in r²SCAN": {"relaxed": 0.471, "with the host's atoms left on their sites": 0.257, "relaxed, with spin–orbit coupling": 0.526}, "the relaxed defect, in r²SCAN": {"nearest atoms' distances from it, Å (and those of their sites in the perfect crystal)": ["8 Nb at 2.82 (2.86)", "6 Nb at 3.30 (3.30)"], "largest move of a host atom, Å": 0.04, "swelling of the crystal at a fixed number of sites, Å³, from the stress": -2.7, "Bader charge, e": -1.02}, "search": {"starts": 1}}], "series": ["The resistivity of W in place of an atom in conductors for wiring", "The resistivity of foreign atoms on the Nb site of Nb"], "structures, in r²SCAN": {"crystal": {"primitive vectors, Å": [[-1.6522, 1.6522, 1.6522], [1.6522, -1.6522, 1.6522], [1.6522, 1.6522, -1.6522]], "atoms, Å": ["Nb 0 0 0"], "supercell, in primitive vectors": [[6, 0, 0], [0, 6, 0], [0, 0, 6]]}, "W on the Nb site": {"place in the crystal, Å": [0.0, 0.0, 0.0], "nearest atoms, from there": ["W 0 0 0", "Nb 1.629 1.629 -1.629", "Nb -1.629 -1.629 1.629", "Nb 1.629 -1.629 1.629", "Nb -1.629 1.629 -1.629", "Nb -1.629 1.629 1.629", "Nb 1.629 1.629 1.629", "Nb 1.629 -1.629 -1.629", "Nb -1.629 -1.629 -1.629", "Nb 3.3 0 0", "Nb -3.3 0 0", "Nb 0 3.3 0", "Nb 0 0 3.3", "Nb 0 -3.3 0", "Nb 0 0 -3.3", "Nb 0 -3.302 3.302", "Nb 0 3.302 -3.302", "Nb -3.302 0 3.302", "Nb 3.302 3.302 0", "Nb 3.302 0 3.302", "Nb -3.302 3.302 0", "Nb 0 3.302 3.302", "Nb 0 -3.302 -3.302", "Nb 3.302 0 -3.302", "Nb 3.302 -3.302 0", "Nb -3.302 0 -3.302", "Nb -3.302 -3.302 0"]}}, "run_times": ["r²SCAN relaxation of the perfect crystal in our DFT code (1 atoms): 4 s on 8 vCPUs (AMD EPYC).", "r²SCAN relaxations from several starts, without symmetry, in our DFT code (64 atoms): 509 s on 16 vCPUs (AMD EPYC).", "r²SCAN search for lower electronic states in our DFT code (64 atoms): 1,269 s on 16 vCPUs (Intel Xeon).", "PBEsol stresses of the perfect crystal, for its volume, in our DFT code (1 atoms): 7 s on 8 vCPUs (AMD EPYC).", "PBEsol search for lower electronic states in our DFT code (64 atoms): 142 s on 16 vCPUs (AMD EPYC).", "RPBE stresses of the perfect crystal, for its volume, in our DFT code (1 atoms): 7 s on 8 vCPUs (AMD EPYC).", "RPBE search for lower electronic states in our DFT code (64 atoms): 662 s on 16 vCPUs (Intel Xeon 6975P-C).", "r²SCAN relaxation in our DFT code (216 atoms): 637 s on 16 vCPUs (Intel Xeon).", "r²SCAN residual resistivity in our DFT code, 3 runs (64 to 216 atoms): 88 to 625 s each on 16 vCPUs (Intel Xeon 6975P-C, Intel Xeon Platinum 8488C).", "PBEsol residual resistivity in our DFT code (216 atoms): 655 s on 16 vCPUs (Intel Xeon 6975P-C).", "RPBE residual resistivity in our DFT code (216 atoms): 832 s on 16 vCPUs (Intel Xeon).", "LAK stresses of the perfect crystal, for its volume, in our DFT code (1 atoms): 10 s on 8 vCPUs (AMD EPYC).", "LAK residual resistivity in our DFT code, in which at least one calculation stopped for want of memory: 472 s on 16 vCPUs (AMD EPYC).", "LAK residual resistivity in our DFT code (216 atoms): 32 s on one H100.", "r²SCAN+SOC residual resistivity in our DFT code (64 atoms): 510 s on 16 vCPUs (AMD EPYC).", "r²SCAN single point on the perfect supercell in our DFT code, 2 runs (64 to 216 atoms): 40 to 60 s each on 16 vCPUs (AMD EPYC, Intel Xeon).", "PBEsol single point on the perfect supercell in our DFT code (216 atoms): 57 s on 16 vCPUs (AMD EPYC).", "RPBE single point on the perfect supercell in our DFT code (216 atoms): 57 s on 16 vCPUs (AMD EPYC).", "r²SCAN stresses of the perfect crystal, for its volume, in our DFT code (1 atoms): 8 s on 8 vCPUs (AMD EPYC)."]}